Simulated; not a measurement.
{"material": "amorphous Hf₅₀Lu₅₀ oxide", "nominal_atomic_percent": {"Hf": 18.18, "Lu": 18.18, "O": 63.64}, "how_its_cells_were_made": "The learned potential PET-MAD-S 1.6 cooled 6 melts of about 99 atoms (starting temperature 4300 to 4500 K) at 98 to 290 K/ps, with its pressure corrected to DFT's, to 45% of their starting temperature, and then to 300 K in a few ps. VASP, in r²SCAN+rVV10 without spin, then relaxed each glass's atoms and volume at 0 K. Springs kept the hot anions from pairing. So fast a quench leaves more disorder than a real glass has, and the composition may really crystallise or unmix.", "cell": "Number 6 of 6. One cell's values scatter about the glass's.", "atoms_in_the_cell": {"Hf": 18, "Lu": 18, "O": 63}, "structure": {"method": "A learned potential's quench, last relaxed in r²SCAN+rVV10 by our DFT code.", "cubic_cell_side_angstrom": 10.973, "positions_angstrom": {"Hf": [[6.47, 0.36, 2.75], [6.44, 1.18, 5.73], [7.78, 5.3, 0.51], [0.25, 4.46, 1.46], [7.61, 10.84, 8.83], [4.37, 6.22, 4.85], [6.17, 4.28, 3.36], [2.74, 1.73, 0.6], [5.62, 7.8, 2.22], [0.93, 1.93, 3.69], [6.14, 2.38, 0.29], [7.85, 3.48, 8.34], [1.65, 10.29, 6.24], [0.83, 10.11, 1.27], [2.53, 4.19, 9.05], [9.46, 9.99, 3.71], [10.69, 4.19, 6.06], [7.82, 7.35, 8.98]], "Lu": [[3.43, 10.03, 3.63], [8.78, 6.12, 3.96], [8.81, 8.64, 0.83], [2.64, 7.21, 0.05], [3.6, 4.47, 1.84], [3.25, 3.17, 5.79], [0.06, 1.79, 9.37], [8.78, 2.6, 3.58], [1.15, 7.31, 3.23], [9.9, 8.33, 6.41], [4.32, 0.96, 8.19], [5.26, 9.05, 6.28], [1.92, 6.66, 6.58], [9.74, 0.88, 6.73], [10.46, 5.6, 9.34], [5.18, 5.95, 8.12], [0.42, 8.98, 9.22], [3.99, 9.98, 0.4]], "O": [[6.08, 4.06, 7.94], [10.5, 8.77, 2.34], [8.75, 10.01, 7.4], [4.67, 6.13, 2.68], [0.92, 1.03, 0.2], [9.02, 1.22, 9.17], [5.19, 9.83, 2.17], [6.14, 10.77, 7.33], [2.09, 9.32, 10.57], [4.86, 2.01, 6.37], [6.56, 6.14, 9.97], [7.83, 1.93, 6.92], [10.36, 2.04, 5.02], [9.76, 7.65, 8.41], [8.94, 6.83, 10.71], [5.42, 10.8, 4.55], [2.27, 0.8, 4.8], [2.74, 2.55, 7.97], [1.06, 5.03, 7.74], [2.64, 0.12, 1.88], [4.22, 4.07, 4.01], [7.57, 9.2, 10.0], [0.98, 3.77, 10.24], [6.14, 1.17, 9.61], [7.85, 9.9, 2.3], [8.04, 4.51, 2.54], [3.47, 5.92, 9.41], [0.59, 0.28, 7.87], [3.67, 3.4, 10.78], [10.53, 5.87, 2.69], [7.51, 3.57, 10.34], [1.94, 5.76, 1.48], [3.5, 10.26, 7.01], [10.18, 3.07, 7.68], [1.31, 3.59, 4.98], [10.53, 2.95, 2.49], [4.03, 7.38, 6.59], [10.57, 10.22, 5.44], [9.72, 4.58, 0.2], [3.71, 5.01, 6.64], [10.95, 0.27, 2.86], [5.78, 4.18, 1.33], [2.44, 6.27, 4.52], [6.47, 5.75, 4.64], [0.88, 7.03, 9.94], [10.74, 6.32, 5.65], [7.48, 1.67, 1.57], [1.03, 8.55, 7.18], [4.69, 7.94, 0.46], [2.06, 2.98, 2.17], [8.83, 8.25, 4.55], [8.11, 0.5, 4.33], [10.34, 9.79, 10.87], [8.61, 5.33, 8.23], [4.86, 1.36, 1.51], [3.51, 0.61, 10.11], [4.89, 8.18, 4.21], [1.94, 8.98, 4.72], [6.5, 7.69, 7.52], [7.43, 7.03, 1.9], [9.0, 4.27, 5.02], [2.32, 8.61, 2.01], [6.54, 2.42, 4.02]]}}, "density": {"method": "The volume that VASP's r²SCAN+rVV10 gave after the learned potential's quench.", "known_error": "It was 4% from the measured density (root mean square) in 45 oxide glasses and dense films.", "g_per_cm3": 9.26}, "thermal_conductivity": {"method": "Calculated by the harmonic theory of Allen and Feldman, in r²SCAN+rVV10 without spin, by our plane-wave PAW DFT code. That relaxed the cell's atoms again at its volume, to 0.003 eV/Å, and found its force constants by perturbation theory, at 500 eV and Γ. They were interpolated to 4×4×4 wavevectors, with the long-ranged forces of the Born charges. A mode's diffusivity sums its couplings to the others by the heat flux, and we gave that sum's delta function a Gaussian's standard deviation of 1 meV, which is four spacings of the lower half of the modes. The modes have Bose–Einstein statistics, and the structure is frozen at every temperature. Anharmonicity, the long free paths of sound waves, any electrons' heat and a film's interfaces are left out.", "known_error": "It usually reads low, and it failed its check on films. For about 55 bulk oxide glasses at room temperature, it gave a median 0.8 of the measured value, and 0.65 to 1.1 for eight in ten. About a quarter of those were measured as diffusivities, which we multiplied by our own heat capacities. For 19 oxide and nitride films the median was 0.8 too, but that range was 0.5 to 1.6, and it predicted the changes between one laboratory's films no better than assuming none. In–Zn and In–Ga–Zn oxides read 0.45 to 0.75, and no oxide of Hf or Zr could be checked. Other temperatures are nearly unchecked, and the cold values can be much lower still, as Si₃N₄'s was at 100 K.", "at_300_k_w_per_m_k": 0.747, "along_x_y_and_z_at_300_k_w_per_m_k": [0.742, 0.755, 0.744], "by_temperature_w_per_m_k": {"100 K": 0.401, "150 K": 0.531, "200 K": 0.628, "250 K": 0.698, "300 K": 0.747, "400 K": 0.808, "500 K": 0.841, "600 K": 0.861}}, "dielectric_response": {"method": "Perturbation theory in r²SCAN+rVV10 by our DFT code, on a shifted 2×2×2 mesh, with the ions' part from the harmonic modes at Γ. One soft mode can dominate that part in a cell.", "known_error": "These weren't themselves checked against measurements. In 356 oxide cells both constants were a median 2% above those of a method in VASP, whose static constant erred by about 25% against measured oxides. That one was 1.6 to 1.8 times too high for five of nine films with much La or Zr, and only 0.4 to 0.6 of the four highest measured constants, those of Nb₂O₅, SrTa₂O₆, LaLuO₃ and a bismuth borate.", "electronic_dielectric_constant": 4.07, "static_dielectric_constant": 20.5, "mean_born_charges_e": {"Hf": 4.77, "Lu": 3.69, "O": -2.42}}, "notes_on_the_results": {"remarks": ["1 of the 6 melts showed Bragg peaks at first, and ended amorphous only when cooled again, faster."]}, "run_times": ["r²SCAN+rVV10 relaxation, perturbation theory with a field and Allen–Feldman sums in our DFT code (99 atoms): 935 s on 16 vCPUs (AMD EPYC)."]}